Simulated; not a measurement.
{"formula": "SrNiF6", "space_group": "R-3m", "property": "phonon spectrum", "method": {"name": "harmonic phonons by finite displacements in r²SCAN+U", "program": "Our DFT code for the forces and phonopy 4.13 for the interpolation, with our own scripts for the force constants and sums", "known_error": "In our tests of r²SCAN, 11 of 136 crystals with a measured structure had an imaginary mode, and in 7 crystals whose lowest mode was at 20i to 73i cm⁻¹, VASP's lay within 9 cm⁻¹ of it."}, "notes": ["The force constants are from frozen waves at 8 distinct wavevectors, on a superlattice that is at least 13 Å across.", "The LO–TO splitting is from Born charges and ε∞ found by perturbation theory in our DFT code with r²SCAN+U.", "The optical frequencies at Γ are without the shift of the longitudinal modes.", "The zone's boundary is listed only where a wave doubles the cell.", "The dispersion's lines are in the reciprocal axes of the conventional cell, and run from Γ up to the wave that doubles the primitive cell. A point with * is interpolated, which is least sure for the lowest branches, and can make a real mode imaginary. At ζ = 0 the longitudinal modes have their shift for that direction.", "A negative frequency is an imaginary one.", "Wavevectors q are in the reciprocal axes of the conventional cell. After ≡ comes the shortest equivalent one.", "The remaining notes are on the crystal's structure and ground state.", "In a compound of low-spin Fe, Co or Ni without moments, the gap in r²SCAN+U can be too wide as well as too narrow."], "caution": "Some of these results are doubtful; see the notes after them.", "structure": {"cell": {"a": 7.106, "c": 6.626}, "sites": [["Sr", "3a", 0, 0, 0], ["Ni", "3b", 0, 0, 0.5], ["F", "18h", 0.115, 0.885, 0.6615]], "relaxed_in": "r²SCAN+U (U = 2.4 eV on Ni)", "starting_structure": "a measured one from the Crystallography Open Database"}, "values": {"has_imaginary_modes": true, "most_imaginary_frequency_cm-1": -47, "most_imaginary_at": "Γ", "highest_frequency_cm-1": 701, "optical_frequencies_at_gamma_cm-1": [-47, 97, 97, 154, 154, 160, 279, 284, 284, 318, 318, 320, 331, 331, 380, 546, 546, 603, 637, 638, 638], "highest_longitudinal_frequency_at_gamma_cm-1": 695, "frequencies_at_zone_boundary_cm-1": {"q = (1/2, 0, 1/2)": [66, 68, 89, 94, 108, 132, 152, 153, 168, 249, 281, 291, 295, 322, 327, 338, 347, 395, 534, 537, 594, 637, 652, 701], "q = (0, 1/2, 1) ≡ (1/2, 1/2, 0)": [72, 76, 100, 102, 111, 141, 147, 147, 166, 227, 278, 280, 286, 320, 330, 336, 357, 397, 528, 554, 591, 631, 666, 678], "q = (0, 0, 3/2) ≡ (0, 1, 1/2)": [100, 100, 109, 124, 124, 135, 135, 144, 177, 204, 273, 273, 294, 294, 328, 340, 340, 413, 554, 554, 594, 634, 634, 655]}, "dispersion_cm-1": {"(ζ, 0, 0)": {"ζ = 0": [-47, 0, 0, 0, 97, 154, 154, 160, 168, 279, 284, 284, 318, 318, 320, 331, 331, 380, 546, 546, 603, 637, 638, 693], "ζ = 3/8*": [44, 49, 77, 83, 95, 135, 154, 156, 163, 256, 281, 283, 302, 313, 325, 340, 346, 388, 539, 546, 598, 637, 650, 688], "ζ = 3/4*": [79, 83, 92, 105, 119, 130, 139, 151, 167, 236, 278, 280, 295, 308, 332, 342, 350, 399, 533, 544, 591, 643, 669, 674], "ζ = 9/8*": [84, 94, 96, 97, 110, 132, 146, 148, 168, 237, 278, 278, 295, 306, 333, 342, 349, 401, 533, 541, 590, 649, 666, 674], "ζ = 3/2": [72, 76, 100, 102, 111, 141, 147, 147, 166, 227, 278, 280, 286, 320, 330, 336, 357, 397, 528, 554, 591, 631, 666, 678]}, "(ζ, ζ, 0)": {"ζ = 0": [-47, 0, 0, 0, 97, 154, 154, 160, 168, 279, 284, 284, 318, 318, 320, 331, 331, 380, 546, 546, 603, 637, 638, 693], "ζ = 1/6*": [32, 39, 54, 68, 96, 144, 148, 162, 165, 264, 283, 283, 304, 315, 324, 336, 344, 385, 540, 547, 600, 637, 645, 690], "ζ = 1/4*": [46, 55, 89, 94, 96, 134, 141, 161, 163, 251, 281, 282, 296, 316, 328, 336, 350, 389, 535, 549, 597, 636, 653, 687], "ζ = 1/3*": [58, 67, 93, 109, 118, 128, 132, 158, 165, 239, 280, 280, 291, 318, 332, 334, 355, 393, 531, 551, 594, 634, 659, 683], "ζ = 1/2": [72, 76, 100, 102, 111, 141, 147, 147, 166, 227, 278, 280, 286, 320, 330, 336, 357, 397, 528, 554, 591, 631, 666, 678]}, "(0, 0, ζ)": {"ζ = 0": [-47, 0, 0, 0, 97, 97, 154, 154, 224, 279, 284, 284, 318, 318, 320, 331, 331, 380, 546, 546, 603, 638, 638, 695], "ζ = 3/8*": [30, 42, 42, 99, 99, 106, 149, 149, 191, 273, 287, 287, 314, 314, 319, 337, 337, 389, 537, 537, 596, 652, 652, 695], "ζ = 3/4*": [73, 73, 97, 108, 108, 119, 145, 145, 165, 255, 284, 284, 306, 306, 328, 346, 346, 396, 531, 531, 589, 665, 665, 688], "ζ = 9/8*": [87, 102, 102, 104, 104, 146, 146, 146, 162, 228, 276, 276, 297, 297, 333, 344, 344, 406, 542, 542, 591, 651, 651, 668], "ζ = 3/2": [100, 100, 109, 124, 124, 135, 135, 144, 177, 204, 273, 273, 294, 294, 328, 340, 340, 413, 554, 554, 594, 634, 634, 655]}}, "density_of_states": {"bin_width_cm-1": 40, "percent_of_modes": [1, 6, 13, 14, 3, 2, 6, 13, 13, 3, 1, 0, 0, 8, 4, 3, 7, 3], "percent_imaginary": 0.1}, "mean_frequency_cm-1": null, "zero_point_energy_meV_per_atom": null, "vibrational_entropy_J_per_K_mol_atoms": null, "isochoric_heat_capacity_J_per_K_mol_atoms": null}, "ground_state": {"method": "r²SCAN+U", "program": "our DFT code", "energy_above_hull_meV_per_atom": 0, "magnetic_order": "none"}, "notes_on_the_results": {"notes": ["There are imaginary modes at 1 of the 8 wavevectors that were calculated. The lowest calculated mode is 47i cm⁻¹ at Γ. It has 100% of its kinetic energy on F, and moves the atoms mostly perpendicular to c. F moves furthest. So the crystal would distort at 0 K, unless zero-point motion prevents it. Heat can make such a structure stable, which harmonic phonons can't show.", "The sums over the modes don't count as values, since they need every mode to be real. With every imaginary mode taken as a real one of the same size, the sums over the zone give a mean frequency of 313 cm⁻¹, a zero-point energy of 58.2 meV per atom, and at 298 K an entropy of 23.4 and a heat capacity of 20.0 J/(K·mol of atoms). The lowest gap in the spectrum runs from 357 to 380 cm⁻¹."]}, "run_times": {"this_property": ["Our DFT code, r²SCAN+U single point (8 atoms, 432 k-points): 13 s on 4 vCPUs (AMD EPYC).", "Our DFT code, r²SCAN+U single point, 50 runs: from 9 s (8 atoms, 432 k-points) to 2.4 min (48 atoms, 72 k-points) on 16 vCPUs, summing to 29 min.", "Our DFT code, r²SCAN+U DFPT permittivity and Born charges with their ground state (8 atoms, 160 k-points, 160-point k-mesh for the field's response in a reduced basis, 768-point k-mesh for the sum of the electric susceptibility): 2.2 min on 4 vCPUs (AMD EPYC).", "phonopy, phonon spectrum and thermal properties from given force constants (8 atoms): 3 s on 4 vCPUs (AMD EPYC).", "phonopy, phonon density of states from given force constants (8 atoms): 2 s on 4 vCPUs (AMD EPYC).", "phonopy, phonon dispersion from given force constants (8 atoms): 2 s on 4 vCPUs (AMD EPYC).", "Together these used 8.0 vCPU-hours."]}}